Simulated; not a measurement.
{"formula": "Pd3Pt3In2", "space_group": "Pmmm", "property": "orbital make-up of the electronic states", "method": {"name": "r²SCAN, with Löwdin's projections of the states", "program": "our DFT code", "known_error": "In our tests on 61 crystals, our DFT code and VASP agreed within 0.05 eV on a centre and 1 point on a share nine times in ten, but another choice of orbitals often changes a share by 10 to 60% of itself, and typically moves a centre by 0.1 eV, or by 0.3 for an early metal's d and 0.7 for a metal's p."}, "notes": ["Our DFT code projects the states on free atoms' orbitals, made orthogonal by Löwdin's method, and our own script averages over energy, so counts and shares are approximate.", "A shell's centre is the mean energy of the middle 80% of its filled states, over all its element's atoms, and its marks are the means around their 10% and 90% points. Its count includes its share of the bonds, so a formally empty shell has one too.", "Energies are from the Fermi level, and states are counted down to −12 eV, or −17 for In 5s and In 5p. A shell may have gaps between its marks, so its centre is a mean and needn't be a level. Weight in a distant band can pull a mark far out, and the centre too.", "Densities of states are of both spins, and are converged to about 5%, except beside narrow peaks and in dips. Those at the Fermi level are averaged over about 0.1 eV, so beside a steep edge they take in its tail.", "The rest of the states lies in shells that aren't named, such as most elements' outer s, or in no orbital, as between the atoms. Most metals' empty p shells aren't projected on, so their neighbours' counts and shares take in part of that weight.", "These states are calculated without spin–orbit coupling, which would split In 5p and Pt 5d."], "structure": {"cell": {"a": 3.957, "b": 4.009, "c": 8.109}, "sites": [["Pd", "1a", 0, 0, 0], ["Pd", "2r", 0, 0.5, 0.2503], ["Pt", "1c", 0, 0, 0.5], ["Pt", "1f", 0.5, 0.5, 0], ["Pt", "1h", 0.5, 0.5, 0.5], ["In", "2s", 0.5, 0, 0.2482]], "relaxed_in": "r²SCAN", "starting_structure": "a calculated one from the Alexandria database"}, "values": {"filled_shells": {"Pd 4d": {"electrons_per_atom": 9.3, "centre_eV": -2.66, "lower_mark_eV": -4.7, "upper_mark_eV": -0.8}, "Pt 5d": {"electrons_per_atom": 9.0, "centre_eV": -2.82, "lower_mark_eV": -4.9, "upper_mark_eV": -0.8}, "In 5s": {"electrons_per_atom": 1.1, "centre_eV": -6.15, "lower_mark_eV": -8.4, "upper_mark_eV": -0.5}, "In 5p": {"electrons_per_atom": 2.0, "centre_eV": -4.13, "lower_mark_eV": -6.7, "upper_mark_eV": -1.4}}, "states_at_the_fermi_level_per_eV_per_atom": 0.81, "mean_states_per_eV_per_atom_in_ranges_from_the_fermi_level": {"−1.5 to 0 eV": 1.18, "−0.3 to 0 eV": 1.05, "0 to 0.3 eV": 0.53, "0 to 1.5 eV": 0.26}, "shares_at_the_fermi_level_percent": {"Pt 5d": 41, "Pd 4d": 40, "In 5s": 5, "In 5p": 4, "the rest": 10}, "states_at_the_fermi_level_per_eV_per_atom_of_its_element": {"Pd 4d": 0.86, "Pt 5d": 0.88, "In 5s": 0.17, "In 5p": 0.11}}, "ground_state": {"method": "r²SCAN", "program": "our DFT code", "energy_above_hull_meV_per_atom": 11, "magnetic_order": "none"}, "notes_on_the_results": {"notes": ["Within 1.5 eV of the Fermi level the density of states, per eV and atom and averaged over about 0.1 eV, is highest (2.02) at the lower end of that range. Within 1.5 eV of the Fermi level it is lowest (0.11) at +0.95 eV."]}, "run_times": {"this_property": ["Our DFT code, r²SCAN single point with density of states (8 atoms, 405 k-points, 2,176-point k-mesh for the density of states): 24 s on 16 vCPUs (AMD EPYC)."]}}